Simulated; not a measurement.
{"formula": "CaSc2Au3", "space_group": "P4/mmm", "property": "Bader charges", "method": {"name": "r²SCAN, with Bader's analysis of the density", "program": "our DFT code", "known_error": "In our tests on over 100 crystals, our DFT code's and VASP's mean charges of an element differed by 0.01 e in the median, and by about 0.3 e at most, in perchlorates, where our DFT code's match a calculation with all the electrons."}, "notes": ["A Bader charge is not an oxidation state: in a salt it's usually smaller, and in an alloy it also counts how the atoms share the space.", "Our own script averages the atoms' charges, and gives any maximum of the density on a bond between two like atoms of a non-metal or metalloid to those atoms.", "Electrons between the atoms, as in an electride, count as an atom's unless the density has a maximum there.", "The values leave out spin–orbit coupling."], "values": {"mean_charges_e": {"Ca": 1.38, "Sc": 1.66, "Au": -1.57}, "mean_basin_volumes_Å3": {"Ca": 14.0, "Sc": 10.9, "Au": 29.4}}, "structure": {"cell": {"a": 3.45, "c": 10.42}, "sites": [["Ca", "1a", 0, 0, 0], ["Sc", "2g", 0, 0, 0.3396], ["Au", "1d", 0.5, 0.5, 0.5], ["Au", "2h", 0.5, 0.5, 0.1986]], "relaxed_in": "r²SCAN", "starting_structure": "a calculated one from the Alexandria database"}, "ground_state": {"method": "r²SCAN", "program": "our DFT code", "energy_above_hull_meV_per_atom": 7, "magnetic_order": "none"}, "run_times": {"this_property": ["Our DFT code, r²SCAN single point with Bader charges (6 atoms, 726 k-points): 15 s on 4 vCPUs (AMD EPYC)."]}}